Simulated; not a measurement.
{"formula": "LiH", "space_group": "Fm-3m", "property": "elastic stiffness", "method": {"name": "r²SCAN, from the stresses under strains of about 1% with the atoms relaxed, at 0 K", "program": "dft", "known_error": "In our tests of r²SCAN on semiconductors and insulators without moments, the bulk modulus was typically 6% from the measured one (167 crystals), and the shear modulus 4%, mostly too high (57)."}, "notes": ["The constants are the independent ones, in Voigt's notation.", "The first three moduli are a polycrystal's, as Hill's means of Reuss's and Voigt's bounds, and they give the sound speeds and the Debye temperature. The hydrostatic bulk modulus is a single crystal's, in the limit of zero pressure. The minimum conductivity is Cahill's estimate of what vibrations alone would carry in the same solid fully disordered, at high temperature, and isn't the crystal's.", "An elastically stable crystal can still have unstable vibrations.", "The remaining notes are on the crystal's structure and ground state.", "The gap in r²SCAN is typically 20 to 30% too narrow, by our tests."], "caution": "The crystal's structure or ground state is in some doubt; see the notes after the results.", "values": {"bulk_modulus_GPa": 36.3, "shear_modulus_GPa": 44.5, "young_modulus_GPa": 94.7, "poisson_ratio": 0.07, "elastically_stable": true, "elastic_constants_GPa": {"C11": 83.6, "C12": 12.6, "C44": 51.7}, "density_g_per_cm3": 0.82, "hydrostatic_bulk_modulus_GPa": 36.3, "bulk_modulus_bounds_GPa": [36.3, 36.3], "shear_modulus_bounds_GPa": [43.7, 45.2], "universal_anisotropy_index": 0.17, "bulk_over_shear_modulus": 0.82, "young_moduli_along_x_y_z_GPa": [80.3, 80.3, 80.3], "linear_compressibilities_along_x_y_z_per_TPa": [9.19, 9.19, 9.19], "longitudinal_sound_speed_km_per_s": 10.8, "transverse_sound_speed_km_per_s": 7.35, "mean_sound_speed_km_per_s": 8.02, "debye_temperature_K": 1192, "minimum_lattice_thermal_conductivity_W_per_m_K": 3.5}, "measured": ["The measured bulk modulus is 32.4 GPa (quoted by Abou Haibeh and Huberman, arXiv:2311.05107, 2023).", "The measured isotropic shear modulus is 35.6 GPa, by ultrasonic pulse-echo, on a pressed polycrystal (Marsh, Los Alamos Scientific Laboratory Report LA-4942, 1972).", "The measured isotropic Young's modulus is 77.6 GPa, by ultrasonic pulse-echo, on a dense pressed polycrystal (Marsh, Los Alamos Scientific Laboratory Report LA-4942, 1972).", "The measured isotropic Poisson's ratio is 0.089, by ultrasonic pulse-echo, on a dense pressed polycrystal (Marsh, Los Alamos Scientific Laboratory Report LA-4942, 1972).", "Another published value of the isotropic Poisson's ratio is 0.106 (quoted by Toher et al., arXiv:1611.05714, 2016).", "The measured Debye temperature is 1135 K, from the elastic constants, on a single crystal (quoted by Plekhanov, Physics-Uspekhi, 2003).", "Crystals usually soften as they warm, so a modulus that is measured at room temperature tends to lie below the true one at 0 K.", "Measured: C11 63.6 GPa (single crystal, ultrasonic sound velocity).", "Measured: C12 14.93 GPa (single crystal, 298 K, 7Li isotope, adiabatic).", "Measured: C44 46.37 GPa (B1, single crystal, 298 K).", "Measured: C44 42.4 GPa (single crystal, ultrasonic sound velocity).", "Measured: C44 45.01 GPa (single crystal, 298 K, natural Li isotopes, adiabatic).", "Measured: Debye temperature 936 K (0 to 298 K, calorimetric, average over temperature range).", "Measured: Debye temperature 953 K (0 to 300 K, calorimetric, 7Li isotope, average over 0-300 K).", "Measured: Poisson's ratio 0.08 (polycrystal, 298 K, 7Li isotope, ultrasound).", "Measured: Poisson's ratio 0.089 (polycrystal, 298 K, 7Li isotope, Voigt average of single-crystal constants, ultrasound).", "Measured: Young's modulus 79.3 GPa (polycrystal, 298 K, 7Li isotope, Voigt average of single-crystal constants, ultrasound).", "Measured: Young's modulus 78.1 GPa (polycrystal, 298 K, 6Li isotope, ultrasound).", "Measured: bulk modulus 33.6 GPa (polycrystal, 298 K, isothermal, 7Li isotope, Murnaghan fit, static compression).", "Measured: bulk modulus 36 GPa (NaCl).", "Measured: bulk modulus 33.1 GPa (0 K, adiabatic, 7Li isotope).", "Measured: density 0.78 g/cm³ (cubic, 298 K).", "Measured: density 0.78 g/cm³ (288 to 293 K).", "Measured: density 0.775 g/cm³ (single crystal, 298 K, 7Li isotope).", "Measured: longitudinal speed of sound 10.67 km/s (polycrystal, 298 K, 6Li isotope, ultrasound).", "Measured: longitudinal speed of sound 10.05 km/s (polycrystal, 298 K, 7Li isotope, ultrasound).", "Measured: shear modulus 35 GPa (polycrystal, 298 K, 7Li isotope, ultrasound).", "Measured: shear modulus 36.5 GPa (polycrystal, 298 K, 7Li isotope, Voigt average of single-crystal constants, ultrasound).", "Measured: shear modulus 36 GPa (isotropic average of measured elastic constants).", "Measured: transverse speed of sound 7.18 km/s (polycrystal, 298 K, 6Li isotope, ultrasound).", "Measured: transverse speed of sound 6.75 km/s (polycrystal, 298 K, 7Li isotope, ultrasound).", "Measured: transverse speed of sound 6.7 km/s (polycrystal, 298 K, 7Li isotope, shock waves)."], "structure": {"cell": {"a": 4.005}, "sites": [["Li", "4a", 0, 0, 0], ["H", "4b", 0.5, 0.5, 0.5]], "relaxed_in": "r²SCAN", "starting_structure": "a measured one, of the deuterated compound, from the Crystallography Open Database"}, "ground_state": {"method": "r²SCAN", "program": "dft", "energy_above_hull_meV_per_atom": 0, "magnetic_order": "none"}, "notes_on_the_results": {"notes": ["The remaining notes are on the crystal's structure and ground state.", "Its volume ends 5% smaller than in the measured structure from which it began, which is beyond the usual error."]}, "run_times": {"this_property": ["r²SCAN relaxation in a fixed cell for the elastic constants, 2 runs (2 atoms, 10×10×10 k-mesh, 1 step): 4 s each on 4 vCPUs (AMD EPYC)."]}}